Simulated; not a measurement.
{"formula": "TlGdS2", "space_group": "R-3m", "property": "altermagnetism and spin splitting", "method": {"name": "r²SCAN+rVV10", "program": "dft", "known_error": "Its classing of a given order agreed with a second analysis for all 137 antiferromagnets in our tests, so it is as sure as the calculated order and structure."}, "notes": ["These values belong to the calculated collinear order, which may well not be the real one, and another order would have others.", "The values leave out spin–orbit coupling.", "The remaining notes are on the crystal's structure and ground state.", "The gap in r²SCAN+rVV10 is typically 20 to 30% too narrow, by our tests.", "With spin–orbit coupling a gap in r²SCAN+rVV10 is usually too narrow, so it needn't be nearer the real one than the gap without.", "r²SCAN+rVV10 can choose the wrong magnetic order, or give one to a crystal that really has none."], "caution": "The crystal's structure or ground state is in some doubt; see the notes after the results.", "structure": {"cell": {"a": 4.039, "c": 22.327}, "sites": [["Tl", "3a", 0, 0, 0], ["Gd", "3b", 0, 0, 0.5], ["S", "6c", 0, 0, 0.2339]], "relaxed_in": "r²SCAN+rVV10", "starting_structure": "a calculated one from the Materials Project"}, "values": {"is_altermagnet": false, "largest_spin_moment_within_a_sphere_μB": 6.97}, "ground_state": {"method": "r²SCAN+rVV10", "program": "dft", "energy_above_hull_meV_per_atom": 0, "magnetic_order": "antiferromagnetic"}, "notes_on_the_results": {"notes": ["In the calculated order, spins are opposed in 2/3 of the Gd–Gd pairs at 4.04 Å. The real crystal's pattern can be another.", "It isn't an altermagnet, since a translation takes one spin's atoms to the other's, which makes the two spins' bands the same at every k-point. None of the orders that were searched is one.", "The remaining notes are on the crystal's structure and ground state.", "In rougher runs, whose k-points may differ, another magnetic order has nearly the lowest one's energy, and a gap in r²SCAN+rVV10 that is about 0.4 eV wider."]}}